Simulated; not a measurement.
{"molecule": "In(NMe2)2", "what": "The cross section and rate for the ionisation of bis(dimethylamido)indium by electrons, with its polarisability, in the gas", "formula": "C4H12InN2", "ligands": {"NMe2": "dimethylamido"}, "about": "Each species is calculated as one molecule in vacuum, in its lowest form found. Molecules are chosen to fill series, and some have never been made.", "series": ["The ions of M(NMe2)2, in the gas", "The ions of In(NMe2)X, in the gas", "The ions of InX2, in the gas", "The ions of InH₂₋ₙ(NMe2)ₙ, in the gas", "The ions of InMe₂₋ₙ(NMe2)ₙ, in the gas", "The ions of InCl₂₋ₙ(NMe2)ₙ, in the gas", "The ions of In(NMe2)ₙ, in the gas"], "method": {"structure": "The lowest form found of the neutral, a doublet, from starts that the learned potential OrbMol-v2 proposed. It was relaxed in ωB97X-D3(BJ), in PySCF.", "cross_section": "The binary-encounter-Bethe (BEB) model of Kim and Rudd (Phys. Rev. A 50, 3954), a formula with no fitted constant, on the binding and kinetic energies of Hartree–Fock orbitals from PySCF 2.15.1. Those are in def2-TZVP. The level with the largest share (79%) of the orbital that ωB97X-D3(BJ)'s ion lacks is moved to ωB97M-V's vertical ionisation energy, as is any that lies above that, and the others keep Hartree–Fock's energies, which are often too deep. The rates depend strongly on those levels, so they're rougher than the peak. It's the total over all the ions that a collision gives, but leaves out excitation followed by autoionisation. Orbitals of like energies are listed together. Atoms beyond Ne have that basis uncontracted, and SBKJC core potentials, after Huo and Kim (Chem. Phys. Lett. 319, 576). Ionisation from those cores is left out.", "on_G₀W₀'s_levels": "The same sum, on ωB97X-D3(BJ)'s orbitals in that basis, with their binding energies from PySCF's G₀W₀ (density-fitted, by analytic continuation), and with no level moved. Each estimates a band of the photoelectron spectrum, without spin–orbit coupling, though beyond about 20 eV a real band often breaks up into satellites. Levels that DFT puts deeper than 40 eV only keep DFT's energies, and are marked so. A level's make-up is Löwdin's, in the free atoms' orbitals. Each spin has levels of its own, which only roughly stand for the ion's multiplets.", "dipole_and_polarisability": "ωB97M-V without its VV10 term, in PySCF, with all electrons in x2c-TZVPPall and diffuse functions. The polarisability is the electronic part alone, from the dipole in small static fields."}, "checks_against_measurements": ["On 13 measured peak cross sections of main-group molecules (etchants, CO2 and halides of Si, Ga, Ge and Sn), BEB on Hartree–Fock's levels is off by a mean of 1.54 Å² (20.6%), and it misses the limits that were set beforehand (20% in values, 50% in their differences, and 85% of those with the right sign). Its mean signed error is -9.8%, and its largest is 3.71 Å². Its differences between related molecules are 38% off, and 10 of the 11 that are clearly not zero have the right sign. On those 13, BEB on G₀W₀'s levels is off by 22.7%, and misses the limits too. On 7 more (alcohols, oxides of nitrogen and C2H2), which are too few to judge, the two are off by 12.5% and 20.6%, or 16.1% and 19.5% with a rough value for SiMe4.", "The rates, and the cross sections away from the peak, aren't checked.", "On 240 measured photoelectron bands up to 20 eV, of 50 small closed-shell molecules with no metal (matched in order), G₀W₀ is off by a mean of 0.24 eV (1.6%) and at most 1.0 eV, which passes the limit of 3% that was set beforehand. On 58 measured first bands of closed shells, many with heavy atoms, G₀W₀ is off by a mean of 0.15 eV (1.3%) and at most 0.5 eV, which passes the limit of 3% that was set beforehand. Radicals' aren't checked.", "On 16 measured polarisabilities (of hydrides, halides, three metallocenes and OsO4), ωB97M-V is off by a mean of 0.31 Å³ (3.6%), which passes the limit of 6% that was set beforehand, as do its trends. It had no case like this one, so this counts as unchecked."], "doubts": ["Some of these results are doubtful; see the notes after them."], "vertical_ionisation_energy_eV": {"ωB97M-V": 7.1, "PBE0-D3(BJ)": 6.83, "r²SCAN-D4": 6.75, "B2GP-PLYP-D3(BJ)": 7.12, "CCSD(T)": 7.04}, "Hartree–Fock_orbitals_[binding_eV,kinetic_eV,electrons]": [[8.0, 31.9, 1, "moved to the ionisation energy"], [8.6, 39.5, 2], [9.3, 37.7, 2], [11.1, 43.9, 1], [11.6, 43.9, 1], [12.7, 34.1, 1], [13.4, 33.0, 3], [13.6, 34.1, 2], [14.2, 27.2, 4], [15.7, 34.4, 4], [16.3, 26.7, 5], [16.6, 28.0, 1], [17.2, 27.5, 2], [21.8, 41.8, 3], [22.2, 40.4, 1], [25.3, 38.2, 4], [27.6, 119.4, 10], [31.7, 48.5, 4], [97.1, 89.6, 6], [144.3, 59.7, 2], [305.8, 436.0, 8], [422.3, 602.0, 4]], "BEB_cross_section_Å²": {"8 eV": 0.134, "10 eV": 0.757, "12 eV": 1.69, "15 eV": 3.44, "20 eV": 7.49, "30 eV": 13.5, "50 eV": 18.7, "70 eV": 19.9, "100 eV": 19.5, "200 eV": 15.7, "500 eV": 9.38, "1000 eV": 5.74}, "its_peak": {"eV": 76, "Å²": 20.0}, "BEB_rate_coefficient_for_Maxwellian_electrons_m³_per_s": {"kT = 2 eV": {"value": 9.5e-16, "with_the_methods'_highest_and_lowest_ionisation_energies": [9.4e-16, 1.1e-15]}, "kT = 3 eV": {"value": 5.6e-15, "with_the_methods'_highest_and_lowest_ionisation_energies": [5.6e-15, 6e-15]}, "kT = 5 eV": {"value": 3e-14, "with_the_methods'_highest_and_lowest_ionisation_energies": [3e-14, 3.1e-14]}, "kT = 10 eV": {"value": 1.4e-13, "with_the_methods'_highest_and_lowest_ionisation_energies": [1.4e-13, 1.4e-13]}}, "on_G₀W₀'s_levels": {"G₀W₀_levels_[binding_eV,kinetic_eV,electrons,make-up]": [[7.3, 36.2, 1, "43% N 2p, 24% In 5s"], [7.8, 39.9, 2, "66% N 2p"], [8.4, 38.7, 2, "58% N 2p"], [10.3, 46.0, 1, "53% N 2p"], [10.6, 46.1, 1, "51% N 2p"], [12.0, 33.3, 1, "27% N 2p, 25% C 2p"], [12.4, 31.7, 1, "29% C 2p, 25% In 5s"], [12.8, 34.1, 4, "52% C 2p, 33% H 1s"], [13.5, 27.9, 4, "59% C 2p, 38% H 1s"], [14.6, 35.8, 4, "49% C 2p, 28% N 2p"], [15.1, 27.2, 5, "53% C 2p, 26% H 1s"], [15.3, 28.7, 1, "50% C 2p, 23% H 1s"], [15.9, 28.1, 2, "40% C 2p, 26% N 2p"], [19.5, 43.5, 4, "31% H 1s, 23% C 2p"], [22.4, 40.6, 2, "47% C 2s, 31% H 1s"], [22.5, 46.8, 2, "44% C 2s, 29% H 1s"], [23.8, 115.8, 10, "94% In 4d"], [27.0, 48.6, 4, "42% N 2s, 25% C 2s"], [84.6, 89.8, 6, "100% In 4p", "DFT's"], [127.7, 60.5, 2, "99% In 4s", "DFT's"], [279.8, 435.5, 8, "99% C 1s", "DFT's"], [391.5, 601.5, 4, "100% N 1s", "DFT's"]], "BEB_cross_section_Å²": {"8 eV": 0.132, "10 eV": 1.12, "12 eV": 2.24, "15 eV": 4.49, "20 eV": 9.29, "30 eV": 16.1, "50 eV": 21.6, "70 eV": 22.8, "100 eV": 22.1, "200 eV": 17.6, "500 eV": 10.5, "1000 eV": 6.38}, "its_peak": {"eV": 72, "Å²": 22.8}, "BEB_rate_coefficient_for_Maxwellian_electrons_m³_per_s": {"kT = 2 eV": 1.3e-15, "kT = 3 eV": 7.3e-15, "kT = 5 eV": 3.8e-14, "kT = 10 eV": 1.7e-13}, "agreement": "Its first level, at 7.29 eV, is 3% above ωB97M-V's vertical ionisation energy. Its peak is 14% above that on Hartree–Fock's levels, and its rate at kT = 3 eV is 31% above theirs."}, "in_ωB97M-V": {"dipole_moment_D": 0.49, "mean_polarisability_Å³": 19.2}, "atoms_in_ωB97X-D3(BJ)_Å": "In 0.000 0.000 0.000; C 2.909 0.994 -0.325; N 1.718 1.034 0.498; C 1.603 2.279 1.237; H 2.960 1.826 -1.059; H 3.819 1.061 0.303; H 2.964 0.048 -0.887; H 0.668 2.301 1.820; H 1.617 3.175 0.583; H 2.444 2.386 1.951; C -0.757 -0.182 2.947; N -1.291 0.017 1.612; C -2.668 -0.418 1.503; H -1.309 0.437 3.683; H -0.829 -1.235 3.291; H 0.303 0.115 2.991; H -3.317 0.170 2.182; H -2.811 -1.487 1.765; H -3.045 -0.271 0.478", "notes_on_the_results": {"doubts": ["In ωB97M-V, In(NMe2)2⁺ at the neutral's structure is a mixture of spins (⟨S²⟩ is 0.63, against 0.00 for a pure singlet), and no energy is corrected for that."]}, "run_times": ["ωB97X-D3(BJ) relaxations of a neutral species, with its vibrations, and its single points in four functionals and with spin–orbit coupling, and its ions at that structure, its Hartree–Fock orbitals and its dipole in small fields, in PySCF (19 atoms): 1,491 s on 8 vCPUs (AMD EPYC).", "ωB97X-D3(BJ) single points of a neutral and its cation, with the neutral's Hartree–Fock orbitals and G0W0 levels, in PySCF (19 atoms): 287 s on 8 vCPUs (Intel Xeon)."]}